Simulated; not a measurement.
{"formula": "WO3", "space_group": "P2_1/c", "property": "pair of antisites", "of": {"defect": "O and W on each other's sites", "charge": 0}, "method": {"name": "r²SCAN supercell, relaxed in a fixed cell", "program": "dft", "known_error": "It wasn't checked against measurement; in seven tests a larger cell changed it by up to 0.34 eV, and may change it by more where the two atoms aren't neighbours or leave their sites."}, "notes": ["Only the neutral defect was calculated, though in a crystal with a gap a charged one may cost less.", "An element's sites are numbered in the order in which the structure lists them.", "The values leave out spin–orbit coupling.", "The remaining notes are on the crystal's structure and ground state.", "The gap in r²SCAN is typically 20 to 30% too narrow, by our tests."], "values": {"energy_to_exchange_two_nearby_atoms_eV": null}, "structure": {"cell": {"a": 5.285, "b": 5.193, "c": 7.741, "beta": 91.37}, "sites": [["W", "4e", 0.2458, 0.2351, 0.2139], ["O", "4e", 0.0394, 0.5371, 0.2827], ["O", "4e", 0.2482, 0.1848, 0.4941], ["O", "4e", 0.4688, 0.5314, 0.7173]], "relaxed_in": "r²SCAN", "starting_structure": "a calculated one from the Materials Project"}, "ground_state": {"method": "r²SCAN", "program": "dft", "energy_above_hull_meV_per_atom": 0, "magnetic_order": "none"}, "notes_on_the_results": {"notes": ["Its energy isn't settled. It moves atoms over 5.1 Å away by up to 0.6 Å, so the whole supercell is changing its structure. In a supercell of 64 atoms that repeats every 10.4 Å, the calculation gave 8.37 eV for the exchange of O1–W (3.76 Å). Relaxed again without the swap, the supercell stays 0.13 eV above the undistorted crystal, so the swap is set against the undistorted one, with only 0.05 eV taken off for that. A lone swap's energy in this crystal may be very different, so nothing here counts as a value. A learned potential (PET-OMat) finds the crystal itself ready to distort, which may be its own error, so DFT started from the undistorted crystal. Other minima weren't looked for, and one may be lower."]}, "run_times": {"this_property": ["The learned potential PET-OMat, relaxations of a supercell with an antisite pair, 2 runs (64 atoms): 77 s (5 defect positions) and 1.9 min (10 defect positions) on 16 vCPUs (Intel Xeon).", "r²SCAN relaxation in a fixed cell, 17 runs (64 atoms, 6 k-points): from 64 s (spin-polarised, 3 steps) to 33 min (60 steps) on 16 vCPUs, summing to 3.4 h.", "r²SCAN single point, 32 runs (64 atoms): from 34 s (3×3×3 k-mesh) to 2.3 min (6 k-points, spin-polarised) on 16 vCPUs, summing to 46 min.", "r²SCAN single point, 2 runs (16 atoms): 5 s (24 k-points) and 13 s (108 k-points) on 4 vCPUs (Intel Xeon).", "r²SCAN relaxation in a fixed cell, unconverged (64 atoms, 6 k-points, 60 steps): 11 min on 16 vCPUs (AMD EPYC).", "Together these used 70 vCPU-hours.", "Its runs, timed or not, include those on the perfect crystal."]}}